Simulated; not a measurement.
{"formula": "CaC2", "space_group": "I4/mmm", "property": "point defect", "of": {"defect": "Si on C's site"}, "method": {"name": "r²SCAN supercell at one k-point, searched from several starting structures in PBEsol, corrected for its size, and set against HSE06's band edges", "program": "VASP 6.6.1, with our DFT code for the band edges and the permittivity, and pydefect 0.10.1 for the correction"}, "notes": ["Charges from +4 to −2 were calculated, in a supercell of 48 atoms whose images lie 10.0 Å apart. There, at one mean-value k-point, away from Γ, VASP relaxed 25 defect structures with PBEsol, and then, with r²SCAN, the best at each charge that the defect held. A relaxation stops, often at its first step in the second functional, once it is predicted to gain under 4 meV more in the first or 8 meV in the second, and that gain is counted. One that runs out of steps may have up to 50 meV left. The size correction (after Kumagai and Oba) uses a static permittivity of 7.4 to 10.3 by axis.", "The remaining notes are on the crystal's structure and ground state.", "The gap in r²SCAN is typically 20 to 30% too narrow, by our tests."], "caution": "Some of these results are doubtful; see the notes after them.", "values": {"host_band_gap_eV": 2.61, "stable_charges": [4, 2, 1], "further_charges_may_be_stable": true, "transition_levels": [{"charges": "+4/+2", "above_valence_band_eV": 1.82, "below_conduction_band_eV": 0.79}, {"charges": "+2/+1", "above_valence_band_eV": null, "below_conduction_band_eV": null}], "formation_energy_with_fermi_level_at_valence_band_top_eV": {"+4": -5.69, "+2": -2.06, "+1": null}, "formation_energy_with_fermi_level_in_mid_gap_eV": -0.47, "growth_for_these_energies": {"favours_the_defect": "most", "chemical_potentials_from_elements_at_0_K_eV": {"Si": -0.6, "C": 0.0}, "in_equilibrium_with": ["the phases into which the crystal would decompose, in its place", "elemental C", "solid SiC from the Materials Project"]}}, "structure": {"cell": {"a": 3.866, "c": 6.393}, "sites": [["Ca", "2a", 0, 0, 0], ["C", "4e", 0, 0, 0.4021]], "relaxed_in": "r²SCAN", "starting_structure": "a calculated one from the Materials Project"}, "ground_state": {"method": "r²SCAN", "program": "our DFT code", "energy_above_hull_meV_per_atom": 94, "magnetic_order": "none"}, "notes_on_the_results": {"notes": ["Aligned by the mean electrostatic potential, HSE06's valence-band top lies 0.65 eV below r²SCAN's, and its conduction-band bottom 0.29 eV above r²SCAN's, whose gap is 1.67 eV with the supercell's settings. Unless it is said below, a deep level stays put while those edges move, so its depth changes by that edge's shift.", "The level (+4/+2) is where those two charges cross, but the charge +3 may be stable between them, since its electron might trap itself in so polar a crystal, and no distortion that would trap it was calculated. The charge of +2 may not be stable at all, since the state at a charge of +3 may lie lower. The level (+2/+1) isn't settled: at a charge of +1, its electron might trap itself in so polar a crystal, and no distortion that would trap it was calculated. At a charge of 0 the electron has a wide orbital made of the band's own states, so that electron's energy is counted from the conduction-band bottom, and moves with it from r²SCAN to HSE06.", "At a charge of 0, it has 3 C at 1.74 to 1.88 Å, where C had 1 C at 1.25 Å, and lies 1.0 Å off the site, and 3 C atoms have moved 0.7 to 0.9 Å off their sites. At a charge of +2, it has 4 C at 1.73 to 1.92 Å, where C had 1 C at 1.25 Å, and lies 1.5 Å off the site, and 4 C atoms have moved 0.6 to 0.7 Å towards the defect's site. At a charge of +4, it has 4 C at 1.78 to 1.88 Å, where C had 1 C at 1.25 Å, and lies 1.7 Å off the site, and 2 C atoms have moved 1.4 to 1.7 Å off their sites.", "These energies put the crystal 94 meV per atom above its competing phases of other formulas, so it is taken as level with them, which narrows the chemical potentials' range or fixes them.", "At a charge of +4 at least one starting structure didn't settle, or rearranged the whole cell, and is left out.", "These further numbers aren't settled. States at a charge of +3 and +1 aren't counted, since a carrier might trap itself more deeply. If they are counted, then by r²SCAN's own states, at +4, +3, +2, +1, 0 and −1, (+2/+1) lies 0.64 eV below the conduction-band bottom, and (+4/+3) lies 0.18 eV inside the conduction band.", "Whether a charge more negative than +1 is stable isn't known, since that turns on an energy that this method can't give.", "These numbers aren't settled, and are only for information. With the Fermi level at the valence-band top, the formation energy came out at 0.30 eV or less at a charge of +1 and 2.82 eV at 0. A bound isn't a run's energy, but that of the next charge with a weakly bound carrier added.", "With the Fermi level less than 1.42 eV above the valence-band top its energy is below zero, so it would form until it had pushed the Fermi level back. No growth is in equilibrium with so unstable a crystal. Its own atoms' chemical potentials are on average 0.09 eV higher than those that are used, and one element's may be many times that, which would shift the formation energies, but not the levels.", "The size correction reaches 3.8 eV, so the energy at a charge of +4 is less sure. An electron that might trap itself beside it wasn't sought. Only the nearest neighbours are listed, so longer bonds may be left out. HSE06 often makes so wide a gap too narrow, by a few tenths of an eV or, in the widest, by over 2 eV, so levels may lie further from one edge or both than is given, and one just inside the true gap may be missed. The edges' error also passes into the formation energies of charged states, and of those with a shallow or localised carrier.", "Another form of this crystal is 4 meV per atom lower, so this one may be unstable to a distortion that this supercell can't hold."], "on_the_method": {"known_error": "This sort of defect wasn't checked systematically, but donors' levels deeper than 0.1 eV were 0.4 eV from measured ones on average, and anion vacancies' 0.6 eV; formation energies were 0.5 eV off for Schottky and Frenkel pairs, nearly all in halides, and a like calculation of neutral oxygen vacancies was 0.8 eV off."}}, "run_times": {"this_property": ["Our DFT code, r²SCAN single point (3 atoms, 200 k-points): 4 s on 4 vCPUs (AMD EPYC).", "Our DFT code, HSE06 single point with band energies (3 atoms, 6×6×6 k-mesh, bands at 3 k-points): 11 s on 16 vCPUs (AMD EPYC).", "Our DFT code, r²SCAN single point with band energies (3 atoms, 432 k-points, bands at 4 k-points): 4 s on 4 vCPUs (AMD EPYC).", "Our DFT code, r²SCAN DFPT Γ-point phonons, permittivity and Born charges with their ground state (3 atoms, 7×7×7 k-mesh, further k-points of its own for the field's response): 14 s on 4 vCPUs (AMD EPYC).", "pydefect, finite-size charge corrections, 29 runs: 2 to 3 s each on 4 vCPUs (AMD EPYC), summing to 80 s.", "Its runs, timed or not, include those on the perfect crystal, and any on an element, but not those behind its hull of competing phases."]}}